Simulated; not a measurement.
{"formula": "KZnPO4", "space_group": "Pna2_1", "property": "second-order optical susceptibility", "method": {"name": "r²SCAN perturbation theory to third order, for the electrons at low frequency with the ions held", "program": "The DFT code, with our own scripts for the figures over directions", "known_error": "In our tests on 17 crystals with gaps over 1.5 eV in r²SCAN, a main entry was typically 15% from the one measured with infrared light and at worst 3 times it, in NaNO₂, and small entries were far rougher."}, "notes": ["The response has local fields but no excitons, and keeps r²SCAN's own gap, which is about 4.8 eV on its k-mesh, though a mesh can miss the band edges.", "d is half of χ⁽²⁾, in Voigt's notation with x, y and z along a, b and c. Symmetry, and Kleinman's at low frequency, gives the entries that aren't listed, and all change sign in the inverted crystal.", "A powder's d is Kurtz and Perry's root mean square over orientations, which ignores phase matching. The largest d is a size, without its sign.", "Miller's ratio is the powder's d over the cube of the mean linear susceptibility.", "A direction in square brackets is a lattice vector's.", "r²SCAN can make the gap of an oxide of Zn far too narrow and the electrons' response too large, as in our tests it made ZnO's d₃₃ three times what Zu et al. (arXiv:2304.14532) measured.", "The remaining notes are on the crystal's structure and ground state.", "A real form can lie above another if it is made at high pressure or temperature. DFT can also misrank two forms, as r²SCAN puts rutile above anatase, and hcp Co above bcc.", "The gap in r²SCAN is typically 20 to 30% too narrow, by our tests."], "caution": "Some of these results are doubtful; see the notes after them.", "structure": {"cell": {"a": 8.513, "b": 8.991, "c": 5.305}, "sites": [["K", "4a", 0.0029, 0.236, 0], ["Zn", "4a", 0.1965, 0.5845, 0.0092], ["P", "4a", 0.2087, 0.4238, 0.506], ["O", "4a", 0.0303, 0.4214, 0.48], ["O", "4a", 0.2178, 0.9366, 0.7398], ["O", "4a", 0.235, 0.7815, 0.1404], ["O", "4a", 0.2375, 0.0592, 0.1637]], "relaxed_in": "r²SCAN", "starting_structure": "a calculated one from the Materials Project"}, "values": {"powder_d_pm_per_V": 0.59, "largest_d_with_pump_and_harmonic_polarised_alike_pm_per_V": 0.88, "light_polarised_for_that_d": "along [011]", "d_pm_per_V": {"d32": 0.86, "d33": -0.72, "d31": -0.22}, "refractive_indices_for_light_polarised": {"along a": 1.558, "along b": 1.583, "along c": 1.594}, "miller_ratio_pm_per_V": 0.177}, "ground_state": {"method": "r²SCAN", "program": "dft", "energy_above_hull_meV_per_atom": 10, "magnetic_order": "none"}, "notes_on_the_results": {"notes": ["A vibration at Γ is imaginary, at 41i cm⁻¹, so in r²SCAN the crystal would distort, unless zero-point motion or heat holds it. The values are for the structure as it stands.", "The remaining notes are on the crystal's structure and ground state.", "The crystal lies 10 meV per atom above another structure of this formula, one from the Materials Project in space group P6_3."]}, "run_times": {"this_property": ["r²SCAN DFPT Raman tensors and χ⁽²⁾ with their ground state (28 atoms, 12 k-points, 45-point k-mesh for the density and further k-points of its own for the field's response): 96 s on 16 vCPUs (AMD EPYC)."]}}